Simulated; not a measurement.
{"formula": "Gd5Y3O12", "space_group": "I2_12_12_1", "property": "relaxed structure and formation energy", "method": {"name": "r²SCAN", "program": "dft", "known_error": "On oxides and halides in our tests, it missed measured formation enthalpies by 0.07 eV per atom and volumes by 1% on average. Its competing phases and elements may have used one too. Put on one zero, their energies agreed within 0.13 meV per atom in nine of ten, but about one magnetic run in fifty ended in another state."}, "notes": ["A learned potential took the relaxation's first steps, and DFT finished it. No distortion of lower symmetry was looked for, except any that an order of spins or orbitals brings, so the crystal may be unstable against one.", "The hull is built from a list of measured and predicted phases of these elements, in the same method. Most of those were relaxed by a learned potential and then loosely by DFT, which in a few left the potential's cell as it was.", "In our tests the cohesive energies of 22 transition metals missed by 0.4 eV per atom on average, and a compound carries its elements' errors in proportion.", "A label such as Gd1 counts that element's sites, in the structure's order.", "The formation energy is relative to ferromagnetic hcp Gd, hcp Y (ferromagnetic in r²SCAN, unlike the real metal; the moments lower that metal by about 40 meV per Y atom) and O₂ molecules.", "Our list of phases has no other structure of this formula, so none was compared.", "The relaxed crystal is itself among the listed phases, one from the Materials Project.", "The gap in r²SCAN is typically 20 to 30% too narrow, by our tests.", "r²SCAN can choose the wrong magnetic order, or give one to a crystal that really has none."], "caution": "Some of these results are doubtful; see the notes after them.", "values": {"formation_energy_eV_per_atom": -3.777, "energy_above_hull_meV_per_atom": 0, "cohesive_energy_eV_per_atom": 7.11, "band_gap_eV": 4.12, "gap_is_direct": false, "least_direct_gap_eV": 4.19, "density_g_per_cm3": 6.69, "volume_Å3_per_atom": 15.44, "magnetic_order": "ferrimagnetic", "kind_of_order_is_decided_in_this_method": false, "net_moment_μB_per_formula_unit": 7.0, "dimensions_of_bonding": 3, "is_polar": false, "nearest_neighbours_Å": {"Y–O": 2.26, "Gd–O": 2.28}, "neighbours": {"Gd1, Gd2, Gd3, Gd4 and Gd5": "6 O at 2.28 to 2.37 Å", "Y1 and Y2": "6 O at 2.26 to 2.34 Å", "O1, O3 and O5": "2 Y at 2.26 to 2.34 Å and 2 Gd at 2.29 to 2.37 Å", "O2, O4 and O6": "3 Gd at 2.28 to 2.37 Å and 1 Y at 2.29 Å"}, "shortest_distances_of_other_pairs_Å": {"Y–Y": 3.55, "Gd–Y": 3.55, "Gd–Gd": 3.57}, "lowest_mixture_of_other_formulas": [{"formula": "Gd2O3", "space_group": "Ia-3", "share_of_atoms": 0.625, "formation_energy_eV_per_atom": -3.722, "structure_is_from": "the Materials Project"}, {"formula": "Y2O3", "space_group": "Ia-3", "share_of_atoms": 0.375, "formation_energy_eV_per_atom": -3.871, "structure_is_from": "the Materials Project"}], "energy_above_that_mixture_meV_per_atom": 0}, "structure": {"cell": {"a": 10.723, "b": 10.728, "c": 10.736}, "sites": [["Gd", "4a", 0.0322, 0, 0.25], ["Gd", "4b", 0.25, 0.4686, 0], ["Gd", "4b", 0.25, 0.9676, 0], ["Gd", "4c", 0, 0.25, 0.0316], ["Gd", "4c", 0, 0.25, 0.5331], ["Y", "4a", 0.5329, 0, 0.25], ["Y", "8d", 0.2488, 0.2498, 0.7507], ["O", "8d", 0.1088, 0.3497, 0.8779], ["O", "8d", 0.1113, 0.1528, 0.3788], ["O", "8d", 0.1195, 0.1092, 0.6536], ["O", "8d", 0.1216, 0.3893, 0.1522], ["O", "8d", 0.1518, 0.3792, 0.6122], ["O", "8d", 0.1525, 0.1214, 0.1103]], "relaxed_in": "r²SCAN", "before_relaxation": {"source": "a calculated one from the Materials Project", "space_group": "I2_12_12_1", "cell": {"a": 10.73, "b": 10.734, "c": 10.741}, "sites": [["Gd", "4a", 0.0323, 0, 0.25], ["Gd", "4b", 0.25, 0.4682, 0], ["Gd", "4b", 0.25, 0.9677, 0], ["Gd", "4c", 0, 0.25, 0.0316], ["Gd", "4c", 0, 0.25, 0.5333], ["Y", "4a", 0.533, 0, 0.25], ["Y", "8d", 0.249, 0.2498, 0.7505], ["O", "8d", 0.1091, 0.3494, 0.8778], ["O", "8d", 0.1113, 0.1528, 0.379], ["O", "8d", 0.1195, 0.1092, 0.6538], ["O", "8d", 0.1215, 0.3892, 0.1523], ["O", "8d", 0.1519, 0.3794, 0.6121], ["O", "8d", 0.1526, 0.1214, 0.1105]]}}, "notes_on_the_results": {"notes": ["Through its 6 O, Gd1 shares edges with 4 Gd and 2 Y, and corners with 4 Gd (Gd–O–Gd 124°) and 2 Y. Through their 6 O, Gd2 and Gd5 each share edges with 2 Gd and 4 Y, and corners with 4 Gd (Gd–O–Gd 124°) and 2 Y. Through their 6 O, Gd3 and Gd4 each share edges with 4 Gd and 2 Y, and corners with 2 Gd (Gd–O–Gd 125°) and 4 Y. Through its 6 O, Y1 shares edges with 4 Gd and 2 Y, and corners with 4 Gd and 2 Y (Y–O–Y 125°). Through its 6 O, Y2 shares edges with 5 Gd and 1 Y, and corners with 5 Gd and 1 Y (Y–O–Y 125°).", "The magnetic order is undecided, since the lowest states are too close to rank with confidence.", "The band gap runs from the top of the valence bands at a point near k = (0.44, 0, 0) in the majority spin to the bottom of the conduction bands at Γ in the other. At their nearest, the two edges' k-points lie 0.26 Å⁻¹ apart. The least direct gap within one spin lies at Γ. Here k is in the reciprocal axes of the conventional cell."]}, "run_times": {"relaxation_and_ground_state": ["The learned potential PET-OMat, first guess at the structure, which DFT may not use (40 atoms): 12 s on 4 vCPUs (AMD EPYC).", "r²SCAN single point, 2 runs (40 atoms, spin-polarised): 89 s (3×3×3 k-mesh) and 6.3 min (72 k-points) on 4 vCPUs (Intel Xeon).", "r²SCAN single point, 90 runs (spin-polarised): from 20 s (40 atoms, 3×3×3 k-mesh, light settings) to 3.0 min (80 atoms, 36 k-points) on 16 vCPUs (AMD EPYC), summing to 47 min.", "r²SCAN relaxation (40 atoms, 3×3×3 k-mesh, spin-polarised, 6 steps): 10 min on 4 vCPUs (AMD EPYC 7R43).", "r²SCAN single point with band energies (40 atoms, 72 k-points, bands at 38 k-points, spin-polarised): 6 s on one H100 GPU.", "r²SCAN single point with band energies (40 atoms, 72 k-points, bands at 26 k-points, spin-polarised): 3.8 min on 4 vCPUs (Intel Xeon 6975P-C).", "Together these used 14 vCPU-hours and 6 s of an H100."]}}